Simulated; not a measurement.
{"formula": "AgInO2", "space_group": "R-3m", "property": "point defect", "of": {"defect": "Mg on In's site"}, "method": {"name": "r²SCAN supercell at one k-point, searched from several starting structures in PBEsol, relaxed in VASP, given its energies by single points in our DFT code, corrected for its size, and set against HSE06's band edges", "program": "VASP 6.6.1 for the supercells' structures, with our DFT code for their energies, our DFT code for the band edges and the permittivity, and pydefect 0.10.1 for the correction", "known_error": "Twenty-four acceptors' levels were 0.26 eV from measured ones on average, and mostly too deep; formation energies were 0.5 eV off for Schottky and Frenkel pairs, nearly all in halides, and a like calculation of neutral oxygen vacancies was 0.8 eV off. All those tests but the oxygen vacancies' had VASP's energies for the supercells, and not our DFT code's. The cells weren't relaxed again in our DFT code, which would usually change the energies only slightly."}, "notes": ["Charges from +1 to −1 were calculated, in a supercell of 64 atoms whose images lie 9.9 Å apart. There, at one k-point, VASP relaxed six defect structures with PBEsol, and then, with r²SCAN, the best at each charge that the defect held. A relaxation stops, often at its first step in the second functional, once it is predicted to gain under 4 meV more in the first or 8 meV in the second, and that gain is counted. One that runs out of steps may have up to 50 meV left. The size correction (after Kumagai and Oba) uses a static permittivity of 7.4 to 9.0 by axis.", "The remaining notes are on the crystal's structure and ground state.", "r²SCAN puts Cu's and Ag's filled d levels too high, so such a compound's gap is typically 0.8 to 1.5 eV too narrow, and can close."], "caution": "Some of these results are doubtful; see the notes after them.", "values": {"host_band_gap_eV": 1.62, "stable_charges": [0, -1], "transition_levels": [{"charges": "0/-1", "above_valence_band_eV": 0.11, "below_conduction_band_eV": 1.51, "kind": "probably a shallow acceptor"}], "formation_energy_with_fermi_level_at_valence_band_top_eV": {"0": 1.53, "-1": 1.64}, "formation_energy_with_fermi_level_in_mid_gap_eV": 0.83, "growth_for_these_energies": {"chemical_potentials_from_elements_at_0_K_eV": {"Mg": -5.26, "In": -3.59}, "in_equilibrium_with": ["elemental Ag", "solid In₂O₃ from the Materials Project", "solid MgO from the Materials Project"]}, "unpaired_electrons": {"0": 1, "-1": 0}}, "structure": {"cell": {"a": 3.284, "c": 18.951}, "sites": [["Ag", "3a", 0, 0, 0], ["In", "3b", 0, 0, 0.5], ["O", "6c", 0, 0, 0.11]], "relaxed_in": "r²SCAN", "starting_structure": "a measured one from the Crystallography Open Database"}, "ground_state": {"method": "r²SCAN", "program": "our DFT code", "energy_above_hull_meV_per_atom": 0, "magnetic_order": "none"}, "notes_on_the_results": {"notes": ["Aligned by the mean electrostatic potential, HSE06's valence-band top lies 0.66 eV below r²SCAN's, and its conduction-band bottom 0.23 eV above r²SCAN's, whose gap is 0.73 eV with the supercell's settings. Unless it is said below, a deep level stays put while those edges move, so its depth changes by that edge's shift.", "The formation energies and levels are from single points in our DFT code with r²SCAN, at the same k-point, on the structures that VASP relaxed: the perfect cell's and the defect's at charges of 0 and −1. The elements' energies are our DFT code's too, as the chemical potentials are. The structures, the spins and the orbitals that decide which states count are VASP's. So are r²SCAN's own gap and band edges above.", "At a charge of 0 the hole has a wide orbital made of the band's own states, so that hole's energy is counted from the valence-band top, and moves with it from r²SCAN to HSE06.", "At a charge of −1, it has 6 O at 2.12 Å, where In had 6 O at 2.18 Å. At a charge of 0, with one unpaired electron, it has 6 O at 2.13 Å, where In had 6 O at 2.18 Å.", "By these energies the crystal can't form from O₂ at 1000 K and 1 bar (−1.10 eV for O), so the growth that needs the least of that gas is taken, whether or not it is the best.", "The level (0/−1) is probably shallow, since nearly all of its depth is the correction for the cell's size. Only the nearest neighbours are listed, so longer bonds may be left out."]}, "run_times": {"this_property": ["Our DFT code, r²SCAN single point, 4 runs: from 3 s (4 atoms, 196 k-points) to 4.8 min (64 atoms, 1 k-point, spin-polarised) on 4 vCPUs, summing to 7.0 min.", "Our DFT code, HSE06 single point with band energies (4 atoms, 256 k-points, bands at 3 k-points): 82 s on 16 vCPUs (Intel Xeon).", "Our DFT code, r²SCAN single point with band energies (4 atoms, 432 k-points, bands at 4 k-points): 4 s on 4 vCPUs (Intel Xeon).", "Our DFT code, r²SCAN DFPT Γ-point phonons, permittivity and Born charges with their ground state (4 atoms, 256 k-points, 256-point k-mesh for the field's response in a reduced basis): 5.4 min on 4 vCPUs (Intel Xeon).", "pydefect, finite-size charge corrections, 5 runs: 2 to 3 s each on 4 vCPUs (AMD EPYC), summing to 12 s.", "Its runs, timed or not, include those on the perfect crystal, and any on an element, but not those behind its hull of competing phases."]}}